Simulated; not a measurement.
{"formula": "MgBeSe2", "space_group": "Cm", "property": "large polarons", "method": {"name": "r²SCAN, by Fröhlich's model and Feynman's solution of it, from the band masses, the Born charges and the vibrations at Γ", "program": "dft", "known_error": "In our tests on six simple semiconductors and halides, the electrons' coupling lay within 20% of the value that follows from measurements in five (listed by Devreese, arXiv:cond-mat/0004497) and was half of it in CuCl (whose measured phonon we took from memory), and holes, edges of d or f bands and compounds of Pb, Bi or Po weren't tested."}, "notes": ["Spin–orbit coupling is left out. Where an edge is made of the levels of Se, other than s levels, it can change that carrier's mass severalfold, and the other values change with the mass.", "Masses are in electron masses, at the polar phonons' energy from each band edge, and α is the Fröhlich coupling. The model leaves out short-range forces, which can trap a carrier whatever its α.", "Here k is in the reciprocal vectors of the cell that is given.", "The remaining notes are on the crystal's structure and ground state.", "The gap in r²SCAN is typically 20 to 30% too narrow, by our tests."], "caution": "Some of these results are doubtful; see the notes after them.", "structure": {"cell": {"a": 12.912, "b": 3.875, "c": 6.926, "beta": 99.02}, "sites": [["Mg", "2a", 0, 0, 0], ["Mg", "2a", 0.241, 0, 0.7266], ["Be", "2a", 0.4894, 0, 0.4793], ["Be", "2a", 0.748, 0, 0.2476], ["Se", "2a", 0.2002, 0, 0.0782], ["Se", "2a", 0.4404, 0, 0.7742], ["Se", "2a", 0.6658, 0, 0.5121], ["Se", "2a", 0.9247, 0, 0.323]], "relaxed_in": "r²SCAN", "starting_structure": "a calculated one from the Alexandria database"}, "values": {"electron_frohlich_coupling": null, "electron_polaron_binding_meV": null, "electron_polaron_mass_m_e": null, "hole_frohlich_coupling": 1.13, "hole_polaron_binding_meV": 59, "hole_polaron_mass_m_e": 0.95, "mean_longitudinal_polar_phonon_meV": 51}, "ground_state": {"method": "r²SCAN", "program": "dft", "energy_above_hull_meV_per_atom": 60, "magnetic_order": "none"}, "notes_on_the_results": {"notes": ["ε∞ is 4.94 and ε₀ is 7.66, and 1/ε∞ − 1/ε₀, as a mean over directions, is 0.0719. The longitudinal polar modes that screen most lie between 37 and 64 meV.", "Electrons, at the zone-boundary point k = (0.5, 0.5, −0.5): the conductivity mass is 0.43, and α uses ⟨√m⟩² = 0.45. Summed over the polar modes, α is 0.80, and with a mean phonon of 51 meV the length √(ħ/2mω) is 12.9 Å. The polaron is bound by 41.2 meV, and its mass is 0.50. None of these numbers for the electrons counts as a value, since in r²SCAN another valley at the zone-boundary point k = (1, 0, 0), or a flat stretch of the band, lies within 0.05 eV of their edge, and the model leaves that out.", "Holes, at Γ: the conductivity mass is 0.69, and α uses ⟨√m⟩² = 0.95. Summed over the polar modes, α is 1.13, and with a mean phonon of 51 meV the length √(ħ/2mω) is 8.9 Å. The polaron is bound by 59.2 meV, and its mass is 0.95. With the band's anisotropy, the coupling adds to the polaron's mass, to first order, as α = 1.77 would in a round band. By direction and band, the masses run from about 0.20 to 6.6 or more, so one mass stands for them only roughly.", "Each band within 0.12 eV of an edge is calculated out to 0.4 Å⁻¹ from it, and interpolated smoothly between the calculated directions. The conductivity mass is from the carriers' mean squared speed in those bands, by Boltzmann's weights. Their kT is set to two fifths of the phonons' energy, so that a parabolic band's current would be carried at that energy.", "For the coupling and the range of masses, a band is taken as a parabola in each direction, which understates α and the polaron's mass where it flattens further out. Where it doesn't reach the phonons' energy, the parabola is fitted where it comes nearest to that, and is rough. In the coupling, a split-off band counts by its Boltzmann factor at 300 K, or is left out if it's over 0.04 eV away and flat in some direction. A polaron's mass is the conductivity mass times the factor that Feynman's whole solution gives for the ellipsoid that best fits its band."]}, "run_times": {"this_property": ["r²SCAN DFPT Γ-point phonons, permittivity and Born charges with their ground state (8 atoms, 60 k-points, further k-points of its own for the field's response): 20 s on 16 vCPUs (AMD EPYC).", "r²SCAN single point with band energies (8 atoms, 60 k-points, bands at 189 k-points): 9 s on 16 vCPUs (AMD EPYC).", "r²SCAN single point with band energies, 5 runs (8 atoms, 60 k-points): from 8 s (bands at 5 k-points) to 25 s (bands at 105 k-points) on 4 vCPUs (AMD EPYC), summing to 58 s.", "r²SCAN single point with band energies, 3 runs (8 atoms, 60 k-points, bands at 10 k-points): 8 to 24 s each on 4 vCPUs (Intel Xeon), summing to 54 s.", "Together these used 15 vCPU-minutes."]}}